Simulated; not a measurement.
{"formula": "Ca2NiN2", "space_group": "I4/mmm", "property": "relaxed structure and formation energy", "method": {"name": "r²SCAN", "program": "dft", "known_error": "On compounds other than oxides and halides in our tests, it missed measured formation enthalpies by 0.06 eV per atom and volumes by 1.6% on average. Its competing phases and elements may have used any of our builds. Put on one zero, their energies agreed within 0.13 meV per atom in nine of ten, but about one magnetic run in fifty ended in another state."}, "notes": ["A learned potential took the relaxation's first steps, and DFT finished it. No distortion of lower symmetry was looked for, except any that an order of spins or orbitals brings, so the crystal may be unstable against one.", "The hull is built from a list of measured and predicted phases of these elements, in the same method. Most of those were relaxed by a learned potential and then loosely by DFT, which in a few left the potential's cell as it was.", "In our tests the cohesive energies of 22 transition metals missed by 0.4 eV per atom on average, and a compound carries its elements' errors in proportion.", "The formation energy is relative to fcc Ca, ferromagnetic fcc Ni and N₂ molecules.", "Its gap is called direct or indirect in the zone of the magnetic cell, which is twice as large as the crystal's primitive cell and folds its bands.", "r²SCAN can choose the wrong magnetic order, or give one to a crystal that really has none."], "caution": "Some of these results are doubtful; see the notes after them.", "structure": {"cell": {"a": 3.558, "c": 12.069}, "sites": [["Ca", "4e", 0, 0, 0.3476], ["Ni", "2a", 0, 0, 0], ["N", "4e", 0, 0, 0.1444]], "relaxed_in": "r²SCAN", "before_relaxation": {"source": "a measured one from the Crystallography Open Database", "space_group": "I4/mmm", "cell": {"a": 3.572, "c": 12.195}, "sites": [["Ca", "4e", 0, 0, 0.3468], ["Ni", "2a", 0, 0, 0], ["N", "4e", 0, 0, 0.1433]]}}, "values": {"formation_energy_eV_per_atom": -0.854, "energy_above_hull_meV_per_atom": 0, "cohesive_energy_eV_per_atom": 4.53, "band_gap_eV": 0.93, "gap_is_direct": false, "least_direct_gap_eV": 1.05, "density_g_per_cm3": 3.63, "volume_Å3_per_atom": 15.28, "magnetic_order": "antiferromagnetic", "kind_of_order_is_decided_in_this_method": true, "net_moment_μB_per_formula_unit": 0.0, "dimensions_of_bonding": 3, "is_polar": false, "nearest_neighbours_Å": {"Ni–N": 1.74, "Ca–N": 2.45}, "neighbours": {"Ca": "5 N (1 at 2.45 and 4 at 2.52 Å) [CaN₅ square pyramid]", "Ni": "2 N at 1.74 Å (180° apart)", "N": "1 Ni at 1.74 Å and 5 Ca (1 at 2.45 and 4 at 2.52 Å)"}, "shortest_distances_of_other_pairs_Å": {"Ca–Ni": 3.12, "Ca–Ca": 3.45, "Ni–Ni": 3.56}, "lowest_mixture_of_other_formulas": [{"formula": "CaNiN", "space_group": "P4_2/mmc", "share_of_atoms": 0.6, "formation_energy_eV_per_atom": -0.76, "structure_is_from": "the Materials Project"}, {"formula": "CaN", "space_group": "C2/m", "share_of_atoms": 0.4, "formation_energy_eV_per_atom": -0.856, "structure_is_by_analogy": true}], "energy_above_that_mixture_meV_per_atom": -55}, "measured": ["Measured at 297 K: a = 3.572 Å and c = 12.195 Å (Kloß and Attfield, Chemical Communications, 2021; COD 7129000). The relaxed volume is 1.8% smaller. In the measured cell, the relaxed fractional coordinates put every atom within 0.02 Å of its measured place.", "Measured: volume 15.56 Å³/atom (297 K, diffraction)."], "notes_on_the_results": {"notes": ["Through its 5 N, Ca shares edges with 8 Ca, and corners with 4 Ca (Ca–N–Ca 176°). That count leaves out Ni.", "Learned potentials relaxed some other structures of this formula and put them higher, and DFT didn't calculate them. The nearest is in space group C2/m, and is estimated to lie about 120 meV per atom higher.", "The relaxed crystal is itself among the listed phases, and the Materials Project or the COD lists a sample in its space group.", "Without a U, the gap in r²SCAN of a compound with moments on an open d shell can be several times too narrow."]}, "run_times": {"relaxation_and_ground_state": ["r²SCAN single point, 10 runs: from 4 s (5 atoms, 147 k-points, spin-polarised) to 33 s (10 atoms, 256 k-points, spin-polarised) on 4 vCPUs (AMD EPYC), summing to 1.7 min.", "r²SCAN relaxation, 2 runs (spin-polarised): 5 s (5 atoms, 243 k-points, 5 steps) and 16 s (10 atoms, 256 k-points, 4 steps) on 4 vCPUs.", "r²SCAN single point with band energies (10 atoms, 256 k-points, bands at 166 k-points, spin-polarised): 11 s on 16 vCPUs (AMD EPYC).", "r²SCAN single point with band energies, 2 runs (10 atoms, 256 k-points, spin-polarised): 11 s (bands at 8 k-points) and 22 s (bands at 39 k-points) on 4 vCPUs.", "Together these used 13 vCPU-minutes."]}}